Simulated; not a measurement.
{"formula": "C10H10FN2O2V", "space_group": "C2/c", "property": "spin–orbit splittings at the band edges", "method": {"name": "r²SCAN with spin–orbit coupling", "program": "dft", "known_error": "In our tests on 11 semiconductors with no atom heavier than tellurium, r²SCAN's split-off energies were typically 5% under the measured ones (in Carrier and Wei, arXiv:cond-mat/0403409), while its gaps are usually too narrow, and its spin splittings have had only one test against measurement (Sakano et al., arXiv:1205.3005)."}, "notes": ["The bands, and so the gap, were made self-consistent with spin–orbit coupling, with no atom moved.", "The crystal has an inversion, which with time reversal keeps every level twofold, so no band's spins are split.", "Coordinates of k are in the reciprocal axes of the conventional cell.", "The remaining notes are on the crystal's structure and ground state.", "In a crystal of molecules, the gap in r²SCAN+rVV10 was typically 35 to 45% narrower than by G₀W₀ in our tests."], "structure": {"cell": {"a": 11.916, "b": 10.805, "c": 7.842, "beta": 98.01}, "sites": [["N", "8f", 0.1674, 0.1207, 0.1853], ["H", "8f", 0.0329, 0.3963, 0.9451], ["H", "8f", 0.094, 0.2111, 0.7917], ["H", "8f", 0.137, 0.0525, 0.5778], ["H", "8f", 0.1697, 0.427, 0.507], ["H", "8f", 0.2108, 0.292, 0.2881], ["V", "4e", 0, 0.1438, 0.25], ["C", "8f", 0.1166, 0.3932, 0.9065], ["C", "8f", 0.1501, 0.2893, 0.8221], ["C", "8f", 0.193, 0.4897, 0.9434], ["C", "8f", 0.1995, 0.0205, 0.1037], ["C", "8f", 0.2415, 0.2139, 0.2218], ["O", "8f", 0.0454, 0.2279, 0.4165], ["F", "4e", 0, 0.9741, 0.25]], "relaxed_in": "r²SCAN+rVV10", "starting_structure": "a measured one from the Crystallography Open Database"}, "values": {"r²SCAN_gap_without_the_coupling_eV": 3.65, "r²SCAN_gap_with_the_coupling_eV": 3.65, "valence_top_at": "near k = (0, 0.5, 0)", "conduction_bottom_at": "near k = (0.5, 0, −0.08)", "valence_spin_splitting_meV": 0, "valence_spin_splitting_coefficient_α_eV_Å": 0, "conduction_spin_splitting_meV": 0, "conduction_spin_splitting_coefficient_α_eV_Å": 0}, "ground_state": {"method": "r²SCAN+rVV10", "program": "dft", "energy_above_hull_meV_per_atom": 210, "magnetic_order": "none"}, "notes_on_the_results": {"notes": ["Without the coupling, neither edge is a threefold level that lies clear of the other bands, so no split-off energy is given.", "The remaining notes are on the crystal's structure and ground state.", "Its volume ends 5% smaller than in the measured structure from which it began. The calculation leaves out thermal and zero-point expansion."]}, "run_times": {"this_property": ["r²SCAN single point, 2 runs (52 atoms): 8 s (24 k-points) and 11 s (80 k-points) on 16 vCPUs (AMD EPYC).", "r²SCAN single point with band energies, 2 runs (52 atoms, 24 k-points): 9 s (bands at 25 k-points) and 12 s (bands at 68 k-points) on 16 vCPUs (AMD EPYC).", "r²SCAN+SOC single point with band energies (52 atoms, 24 k-points, with a search for the band edges over many further k-points): 21 s on 16 vCPUs (AMD EPYC).", "Together these used 16 vCPU-minutes."]}}